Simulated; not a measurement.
{"formula": "Th2RuCl2", "space_group": "R-3m", "property": "relaxed structure and formation energy", "method": {"name": "r²SCAN+rVV10", "program": "our DFT code", "known_error": "On layered crystals in our tests, it missed measured formation enthalpies by 0.08 eV per atom and volumes by 1.9% on average. Its competing phases and elements may have used any of our builds. Put on one zero, their energies agreed within 0.13 meV per atom in nine of ten, but about one magnetic run in fifty ended in another state."}, "notes": ["A learned potential took the relaxation's first steps, and DFT finished it. No distortion of lower symmetry was looked for, except any that an order of spins or orbitals brings, so the crystal may be unstable against one.", "The values with spin–orbit coupling rest on a further run, with no atom moved. All the others leave it out. In our tests on ThN and ThTe, the coupling raised the formation energy by 0.01 eV per atom in our DFT code, but by 0.06 and 0.03 in VASP.", "The hull is built from a list of measured and predicted phases of these elements, in the same method. Most of those were relaxed by a learned potential and then loosely by DFT, which in a few left the potential's cell as it was.", "In our tests the cohesive energies of 22 transition metals missed by 0.4 eV per atom on average, and a compound carries its elements' errors in proportion.", "In our tests the cohesive energies of Th to Cm missed by up to 1 eV per atom.", "The states at the Fermi level are averaged over about 0.1 eV.", "The formation energy is relative to fcc Th, hcp Ru and Cl₂ molecules.", "Our list of phases has no other structure of this formula, so none was compared.", "Thorium has no stable isotope, so this crystal is radioactive."], "values": {"formation_energy_eV_per_atom": -1.54, "energy_above_hull_meV_per_atom": 0, "cohesive_energy_eV_per_atom": 5.94, "band_gap_eV": 0.0, "states_at_fermi_level_per_eV_per_atom": 0.21, "unenhanced_sommerfeld_coefficient_mJ_per_K2_per_mol_of_atoms": 0.48, "density_g_per_cm3": 7.65, "volume_Å3_per_atom": 27.62, "magnetic_order": "none", "formation_energy_with_spin_orbit_eV_per_atom": -1.534, "band_gap_with_spin_orbit_eV": 0.0, "states_at_fermi_level_with_spin_orbit_per_eV_per_atom": 0.21, "dimensions_of_bonding": 2, "is_polar": false, "nearest_neighbours_Å": {"Th–Ru": 2.82, "Th–Cl": 3.01}, "neighbours": {"Th": "3 Ru at 2.82 Å and 3 Cl at 3.01 Å", "Ru": "6 Th at 2.82 Å [octahedron]", "Cl": "3 Th at 3.01 Å"}, "shortest_distances_of_other_pairs_Å": {"Th–Th": 3.93}, "lowest_mixture_of_other_formulas": [{"formula": "ThCl4", "space_group": "I4_1/a", "share_of_atoms": 0.5, "formation_energy_eV_per_atom": -2.589, "structure_is_from": "the Materials Project"}, {"formula": "ThRu", "space_group": "Cmcm", "share_of_atoms": 0.25, "formation_energy_eV_per_atom": -0.522, "structure_is_from": "the Materials Project"}, {"formula": "Th7Ru3", "space_group": "P6_3mc", "share_of_atoms": 0.25, "formation_energy_eV_per_atom": -0.399, "structure_is_from": "the Materials Project"}], "energy_above_that_mixture_meV_per_atom": -15}, "structure": {"cell": {"a": 4.037, "c": 29.358}, "sites": [["Th", "6c", 0, 0, 0.3871], ["Ru", "3a", 0, 0, 0], ["Cl", "6c", 0, 0, 0.2147]], "relaxed_in": "r²SCAN+rVV10", "before_relaxation": {"source": "a calculated one from the Alexandria database", "space_group": "R-3m", "cell": {"a": 4.074, "c": 31.722}, "sites": [["Th", "6c", 0, 0, 0.3832], ["Ru", "3a", 0, 0, 0], ["Cl", "6c", 0, 0, 0.2234]]}}, "notes_on_the_results": {"notes": ["Through its 3 Cl, Th shares corners with 6 Th (Th–Cl–Th 84°). That count leaves out Ru.", "The strongest bonds, judged by their lengths, form layers, and the shortest contact between those is Cl–Cl at 3.66 Å.", "No lower state came from starting with parallel or opposed spins.", "It has no gap, as the valence and conduction bands overlap, by at least 0.51 eV.", "With spin–orbit coupling it has no gap, as the valence and conduction bands overlap by at least 0.43 eV. Without it there is none, as they overlap by at least 0.51 eV. The two overlaps come from different k-points, so a change in them needn't all be the coupling's."]}, "run_times": {"relaxation_and_ground_state": ["The learned potential PET-MAD, first guess at the structure, which DFT may not use (5 atoms): 20 s on 4 vCPUs (AMD EPYC).", "Our DFT code, r²SCAN+rVV10 single point, 5 runs (5 atoms): from 11 s (338 k-points, light settings) to 21 s (338 k-points, spin-polarised, light settings) on 4 vCPUs (Intel Xeon), summing to 74 s.", "Our DFT code, r²SCAN+rVV10 single point, 3 runs (10 atoms, spin-polarised, light settings): from 15 s (169 k-points) to 17 s (196 k-points) on 16 vCPUs (Intel Xeon), summing to 49 s.", "Our DFT code, r²SCAN+rVV10 relaxation, 2 runs (5 atoms): 10 s (722 k-points, 5 steps) and 14 s (338 k-points, 7 steps) on 16 vCPUs (Intel Xeon).", "Our DFT code, r²SCAN+rVV10 single point with band energies, 2 runs (5 atoms, 392 k-points): 16 s (bands at 208 k-points) and 19 s (bands at 598 k-points) on 16 vCPUs (Intel Xeon).", "Our DFT code, r²SCAN+rVV10 single point with band energies, 2 runs (5 atoms, 392 k-points): 14 s (bands at 8 k-points) and 15 s (bands at 22 k-points) on 4 vCPUs (Intel Xeon).", "Our DFT code, r²SCAN+rVV10 single point with density of states (5 atoms, 147 k-points, 1,176-point k-mesh for the density of states): 23 s on 4 vCPUs (Intel Xeon).", "Our DFT code, r²SCAN+rVV10+SOC single point with density of states (5 atoms, 147 k-points, 1,176-point k-mesh for the density of states): 52 s on 16 vCPUs (Intel Xeon).", "Our DFT code, r²SCAN+rVV10+SOC single point with band energies (5 atoms, 147 k-points, bands at 11 k-points): 21 s on 4 vCPUs (Intel Xeon).", "Together these used 54 vCPU-minutes."]}}